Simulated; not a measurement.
{"formula": "Rb4AuCl3", "space_group": "Cmmm", "property": "Bader charges", "method": {"name": "r²SCAN+rVV10, with Bader's analysis of the density", "program": "our DFT code", "known_error": "In our tests on over 100 crystals, our DFT code's and VASP's mean charges of an element differed by 0.01 e in the median, and by about 0.3 e at most, in perchlorates, where our DFT code's match a calculation with all the electrons."}, "notes": ["A Bader charge is not an oxidation state: in a salt it's usually smaller, and in an alloy it also counts how the atoms share the space.", "Our own script averages the atoms' charges, and gives any maximum of the density on a bond between two like atoms of a non-metal or metalloid to those atoms.", "The values leave out spin–orbit coupling.", "The remaining notes are on the crystal's structure and ground state.", "In our tests on compounds of Rh, Ir, Pd, Pt or Au with oxygen or a halogen, the gap in r²SCAN+rVV10 was typically 30 to 50% narrower than HSE06's, which may itself be too wide.", "With spin–orbit coupling a gap in r²SCAN+rVV10 is usually too narrow, so it needn't be nearer the real one than the gap without."], "values": {"mean_charges_e": {"Rb": 0.84, "Au": -0.78, "Cl": -0.85}, "mean_basin_volumes_Å3": {"Rb": 28.9, "Au": 49.9, "Cl": 40.5}}, "structure": {"cell": {"a": 9.409, "b": 13.249, "c": 4.661}, "sites": [["Rb", "4g", 0.2405, 0, 0], ["Rb", "4j", 0, 0.2457, 0.5], ["Au", "2c", 0.5, 0, 0.5], ["Cl", "2d", 0, 0, 0.5], ["Cl", "4e", 0.25, 0.25, 0]], "relaxed_in": "r²SCAN+rVV10", "starting_structure": "a calculated one from the Alexandria database"}, "ground_state": {"method": "r²SCAN+rVV10", "program": "our DFT code", "energy_above_hull_meV_per_atom": 39, "magnetic_order": "none"}, "run_times": {"this_property": ["Our DFT code, r²SCAN+rVV10 single point with Bader charges (8 atoms, 128 k-points): 23 s on 4 vCPUs (Intel Xeon)."]}}